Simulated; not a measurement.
{"formula": "Ba9Sc2Si6O24", "space_group": "R-3", "property": "large polarons", "method": {"name": "r²SCAN, by Fröhlich's model and Feynman's solution of it, from the band masses, the Born charges and the vibrations at Γ", "program": "dft", "known_error": "In our tests on six simple semiconductors and halides, the electrons' coupling lay within 20% of the value that follows from measurements in five (listed by Devreese, arXiv:cond-mat/0004497) and was half of it in CuCl (whose measured phonon we took from memory), and holes, edges of d or f bands and compounds of Pb, Bi or Po weren't tested."}, "notes": ["Masses are in electron masses, at the polar phonons' energy from each band edge, and α is the Fröhlich coupling. The model leaves out short-range forces, which can trap a carrier whatever its α.", "Here k is in the reciprocal vectors of the cell that is given.", "The remaining notes are on the crystal's structure and ground state.", "The gap in r²SCAN is typically 20 to 30% too narrow, by our tests."], "values": {"electron_frohlich_coupling": 5.0, "electron_polaron_binding_meV": 266, "electron_polaron_mass_m_e": 7.5, "hole_frohlich_coupling": null, "hole_polaron_binding_meV": null, "hole_polaron_mass_m_e": null, "mean_longitudinal_polar_phonon_meV": 49}, "structure": {"cell": {"a": 9.882, "c": 21.979}, "sites": [["Ba", "3a", 0, 0, 0], ["Ba", "6c", 0, 0, 0.3364], ["Ba", "18f", 0.0043, 0.3103, 0.5579], ["Sc", "6c", 0, 0, 0.1646], ["Si", "18f", 0.0054, 0.359, 0.4095], ["O", "18f", 0.0046, 0.1986, 0.4263], ["O", "18f", 0.0094, 0.1774, 0.7812], ["O", "18f", 0.01, 0.8334, 0.8944], ["O", "18f", 0.0244, 0.41, 0.3394]], "relaxed_in": "r²SCAN", "starting_structure": "a calculated one from the Materials Project"}, "ground_state": {"method": "r²SCAN", "program": "dft", "energy_above_hull_meV_per_atom": 0, "magnetic_order": "none"}, "notes_on_the_results": {"notes": ["ε∞ is 3.35 and ε₀ is 15.2, and 1/ε∞ − 1/ε₀, as a mean over directions, is 0.232. The longitudinal polar modes that screen most lie between 23 and 125 meV. One mean stands for them only roughly.", "Electrons, at Γ: the conductivity mass is 1.9, and α uses ⟨√m⟩² = 1.5. Summed over the polar modes, α is 5.00, and with a mean phonon of 49 meV the length √(ħ/2mω) is 7.2 Å. The polaron is bound by 266 meV, and its mass is 7.5.", "Holes, at the zone-boundary point k = (0, 0.5, 1): the conductivity mass is 8.8, and α uses ⟨√m⟩² = 11. Summed over the polar modes, α is 13.82, and with a mean phonon of 49 meV the length √(ħ/2mω) is 2.6 Å. The polaron is bound by 1140 meV, and its mass is 12000. With the band's anisotropy, the coupling adds to the polaron's mass, to first order, as α = 23.55 would in a round band. By direction and band, the masses run from about 2.7 to 180 or more, so one mass stands for them only roughly. The polaron's binding and mass are unsure, since so strongly coupled a carrier may well trap itself and hop, which a large polaron's model doesn't describe. None of these numbers for the holes counts as a value, since in some directions their band turns back short of the energy at which its mass is fitted, so that the fitted masses jump from one direction to the next.", "Each band within 0.12 eV of an edge is calculated out to 0.4 Å⁻¹ from it, and interpolated smoothly between the calculated directions. The conductivity mass is from the carriers' mean squared speed in those bands, by Boltzmann's weights. Their kT is set to two fifths of the phonons' energy, so that a parabolic band's current would be carried at that energy.", "For the coupling and the range of masses, a band is taken as a parabola in each direction, which understates α and the polaron's mass where it flattens further out. Where it doesn't reach the phonons' energy, the parabola is fitted where it comes nearest to that, and is rough. In the coupling, a split-off band counts by its Boltzmann factor at 300 K, or is left out if it's over 0.04 eV away and flat in some direction. A polaron's mass is the conductivity mass times the factor that Feynman's whole solution gives for the ellipsoid that best fits its band."]}, "run_times": {"this_property": ["r²SCAN DFPT Γ-point phonons, permittivity and Born charges with their ground state (41 atoms, 3×3×3 k-mesh, further k-points of its own for the field's response): 96 s on 16 vCPUs (Intel Xeon).", "r²SCAN single point with band energies, 3 runs (41 atoms, 3×3×3 k-mesh): from 15 s (bands at 4 k-points) to 67 s (bands at 189 k-points) on 16 vCPUs (Intel Xeon), summing to 2.2 min.", "Together these used 61 vCPU-minutes."]}}